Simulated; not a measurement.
{"formula": "TaPd2Pt8", "space_group": "C2/m", "property": "plasma frequency and Fermi velocity", "method": {"name": "r²SCAN", "program": "The DFT code and BoltzTraP2 26.3.1", "known_error": "In our tests on 28 metals, its plasma frequencies missed the measured ones by 13% in the median and were mostly too high, most of all in the magnets Fe and FeSn, at 1.7 and 2.6 times the measured."}, "notes": ["The sums over the Fermi surface are at 300 K, without spin–orbit coupling. The plasma frequency is Drude's, unscreened. All electrons are taken to have one mean free path λ, which isn't calculated. Correlations that make electrons heavier are left out."], "caution": "Some of these results are doubtful; see the notes after them.", "values": {"plasma_frequency_eV": 3.17, "rms_fermi_velocity_1e5_m_per_s": 2.34, "resistivity_times_mean_free_path_1e-16_ohm_m2": 13.7, "lowest_plasma_frequency_eV": 2.93, "highest_plasma_frequency_eV": 3.34, "resistivity_times_mean_free_path_along_best_axis_1e-16_ohm_m2": 12.2, "resistivity_times_mean_free_path_along_worst_axis_1e-16_ohm_m2": 15.5}, "structure": {"cell": {"a": 14.236, "b": 3.925, "c": 6.274, "beta": 105.41}, "sites": [["Ta", "2a", 0, 0, 0], ["Pd", "4i", 0.2762, 0, 0.3691], ["Pt", "4i", 0.0896, 0, 0.4396], ["Pt", "4i", 0.1805, 0, 0.9123], ["Pt", "4i", 0.3672, 0, 0.8257], ["Pt", "4i", 0.4545, 0, 0.2711]], "relaxed_in": "r²SCAN", "starting_structure": "a calculated one from the Alexandria database"}, "ground_state": {"method": "r²SCAN", "program": "dft", "energy_above_hull_meV_per_atom": 10, "magnetic_order": "none"}, "notes_on_the_results": {"notes": ["The plasma frequency is 3.34 eV along b, 3.22 normal to the bc plane and 2.93 along c, with a root mean square of 3.17. On their own k-mesh, these sums have 1.07 states per eV and atom at the Fermi level.", "The resistivity times λ is 12.2 × 10⁻¹⁶ Ω m² along b, 13.9 at 17° from a and 15.5 at 17° from the normal to the ab plane, with a harmonic mean of 13.7.", "A check of the slopes at some points suggests that the interpolation makes the plasma frequency about 4% too low."]}, "run_times": {"this_property": ["r²SCAN single point with band energies, 38 runs (11 atoms, 280 k-points): from 18 s (bands at 128 k-points) to 38 s (bands at 937 k-points) on 16 vCPUs (AMD EPYC), summing to 17 min.", "BoltzTraP2, band interpolation and Boltzmann transport, 4 runs (11 atoms): from 4 s (9 bands, 128 irreducible k-points) to 38 s (10 bands, 2,740 irreducible k-points) on 4 vCPUs (AMD EPYC), summing to 55 s.", "BoltzTraP2, band interpolation and Boltzmann transport, 2 runs (11 atoms, 10 bands): 2.7 min (7,676 irreducible k-points) and 21 min (15,940 irreducible k-points) on 32 vCPUs (AMD EPYC).", "Together these used 17 vCPU-hours."]}}